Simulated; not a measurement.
{"formula": "GaSeBr7", "space_group": "Pc", "property": "spin–orbit splittings at the band edges", "method": {"name": "r²SCAN with spin–orbit coupling", "program": "dft", "known_error": "In our tests on 11 semiconductors with no atom heavier than tellurium, r²SCAN's split-off energies were typically 5% under the measured ones (in Carrier and Wei, arXiv:cond-mat/0403409), while its gaps are usually too narrow, and its spin splittings have had only one test against measurement (Sakano et al., arXiv:1205.3005)."}, "notes": ["The bands, and so the gap, were made self-consistent with spin–orbit coupling, with no atom moved.", "Coordinates of k are in the reciprocal axes of the conventional cell.", "The remaining notes are on the crystal's structure and ground state.", "In a crystal of molecules, the gap in r²SCAN+rVV10 was typically 35 to 45% narrower than by G₀W₀ in our tests."], "values": {"r²SCAN_gap_without_the_coupling_eV": 2.41, "r²SCAN_gap_with_the_coupling_eV": 2.32, "valence_top_at": "near k = (0.08, 0, −0.17)", "conduction_bottom_at": "near k = (0.21, 0.31, 0.38)", "valence_spin_splitting_meV": 40, "valence_spin_splitting_coefficient_α_eV_Å": 0.24, "conduction_spin_splitting_meV": 23}, "structure": {"cell": {"a": 6.513, "b": 6.442, "c": 14.593, "beta": 100.97}, "sites": [["Ga", "2a", 0, 0.0073, 0], ["Se", "2a", 0.2766, 0.4235, 0.163], ["Br", "2a", 0.1247, 0.3731, 0.7649], ["Br", "2a", 0.3389, 0.1273, 1.0004], ["Br", "2a", 0.4743, 0.1945, 0.2706], ["Br", "2a", 0.5469, 0.3615, 0.6341], ["Br", "2a", 0.7782, 0.153, 0.8708], ["Br", "2a", 0.9017, 0.1255, 0.138], ["Br", "2a", 0.9716, 0.3525, 0.49]], "relaxed_in": "r²SCAN+rVV10", "starting_structure": "a measured one from the Crystallography Open Database"}, "ground_state": {"method": "r²SCAN+rVV10", "program": "dft", "energy_above_hull_meV_per_atom": 0, "magnetic_order": "none"}, "notes_on_the_results": {"notes": ["Without the coupling, neither edge is a threefold level that lies clear of the other bands, so no split-off energy is given.", "Spins at the valence edge: the band's two branches lie 40 meV apart. The edge lies 0.099 Å⁻¹ from Γ, where time reversal makes them meet, and 11 meV higher than the band there. Near Γ they part by 2αk, with a linear coefficient α of 0.24 eV Å roughly along [3 0 −1], 0.16 along [0 1 0], and next to nothing at right angles to both. The spins circle round the point at right angles to k, in Rashba's pattern. Their component along any one axis makes up at most 71% of their squared length, with each direction of k weighted by its splitting squared. But the spin–orbit field that splits the branches keeps less to one axis than the spins do, since they follow it more fully along some axes than along others. The field's share, which is the largest α² over the sum of α² along α's three principal axes, is 67%, and counts as the overall share. Rashba's pattern makes up 94% of the spins' squared length, with the same weights.", "Spins at the conduction edge: the band's two branches lie 23 meV apart. The edge is a valley away from the k-points at which time reversal makes them meet, so it has no linear coefficient. Of such points the band comes nearest to the edge at the zone-boundary point k = (0, 0.5, 0), 60 meV higher, near which its branches part by 2αk, with α of 0.15 eV Å along [0 1 0], 0.09 roughly along [3 0 1], and next to nothing at right angles to both."]}, "run_times": {"this_property": ["r²SCAN single point (18 atoms, 18 k-points): 19 s on 4 vCPUs (AMD EPYC).", "r²SCAN single point (18 atoms, 72 k-points): 10 s on 16 vCPUs (AMD EPYC).", "r²SCAN single point with band energies, 3 runs (18 atoms, 18 k-points): from 12 s (bands at 35 k-points) to 20 s (bands at 56 k-points) on 16 vCPUs, summing to 48 s.", "r²SCAN+SOC single point with band energies (18 atoms, 18 k-points, with a search for the band edges over many further k-points): 1.9 min on 16 vCPUs (AMD EPYC).", "Together these used 48 vCPU-minutes."]}}